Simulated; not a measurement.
{"formula": "MgSiO3", "space_group": "P2_1/c", "property": "surface energy and band edges", "of": {"face": "(1 1 0)", "termination": "2 O, with 2 Mg at 0.41 Å beneath it as cut"}, "method": {"name": "r²SCAN on a slab, with HSE06 for the band edges that are marked so", "program": "dft", "known_error": "In our tests on ten faces, ionisation energies were on average 0.4 eV off in HSE06 and 0.8 in r²SCAN, and up to 1.1 and 1.7 too low (MgO), and seven faces' affinities 0.3 and 0.4 eV off on average, and up to 0.9 and 1.2; the surface energy is untested."}, "notes": ["The band edges are the crystal's own, and leave out the face's states in the gap.", "The cut breaks 18.3 Mg–O (2.03 to 2.17 Å) bonds per nm², for the two new faces together.", "The slab is bare and stoichiometric. A learned potential (PET-OMat) chose its cut and starting positions, from which r²SCAN relaxed it, with its middle held. A reconstruction may have been missed.", "The remaining notes are on the crystal's structure and ground state.", "The gap in r²SCAN is typically 20 to 30% too narrow, by our tests."], "values": {"surface_energy_J_per_m2": 1.12, "ionisation_energy_eV": 7.91, "electron_affinity_eV": 2.26, "ionisation_energy_hse06_eV": 8.75, "electron_affinity_hse06_eV": 2.03, "gap_at_face_eV": 4.96, "filled_surface_states_above_valence_top_eV": 0.68, "tensile_surface_stress_averaged_over_directions_N_per_m": 1.2, "outer_atoms_move_out_from_slab_middle_A": {"O": 0.05}}, "structure": {"cell": {"a": 9.375, "b": 8.81, "c": 5.166, "beta": 103.28}, "sites": [["Mg", "4e", 0.2441, 0.0127, 0.4574], ["Mg", "4e", 0.2489, 0.6536, 0.4652], ["Si", "4e", 0.0536, 0.1629, 0.825], ["Si", "4e", 0.4567, 0.159, 0.2527], ["O", "4e", 0.1057, 0.193, 0.1542], ["O", "4e", 0.1239, 0.6604, 0.7474], ["O", "4e", 0.1344, 0.0176, 0.7447], ["O", "4e", 0.3665, 0.6604, 0.1797], ["O", "4e", 0.3769, 0.5009, 0.6979], ["O", "4e", 0.3938, 0.2185, 0.5114]], "relaxed_in": "r²SCAN", "starting_structure": "a measured one from the Crystallography Open Database", "slab": {"atoms": 120, "thickness_A": 19.0, "surface_cell": {"a": 5.17, "b": 12.86, "gamma": 80.4}}}, "ground_state": {"method": "r²SCAN", "program": "dft", "energy_above_hull_meV_per_atom": 0, "magnetic_order": "none"}, "run_times": {"this_property": ["The learned potential PET-OMat, first guess at the structure, which DFT may not use (40 atoms): 11 s on 4 vCPUs (AMD EPYC).", "The learned potential PET-OMat, screening and relaxations of candidate slabs, 4 runs: from 2.5 min (at most 128 atoms, 1 face) to 13 min (at most 128 atoms, 12 faces) on 16 vCPUs, summing to 26 min.", "r²SCAN relaxation in a fixed cell, 6 runs (8 k-points, cell with vacuum): from 2.5 min (80 atoms, 6 steps) to 12 min (120 atoms, 7 steps) on 16 vCPUs (AMD EPYC), summing to 34 min.", "r²SCAN single point, 17 runs: from 7 s (40 atoms, 32 k-points) to 53 min (120 atoms, 77 k-points, cell with vacuum) on 16 vCPUs, summing to 88 min.", "r²SCAN single point with band energies, 3 runs (120 atoms, cell with vacuum): from 3.2 min (8 k-points, bands at 22 k-points) to 12 min (12 k-points, bands at 29 k-points) on 16 vCPUs (AMD EPYC), summing to 20 min.", "r²SCAN single point with band energies, 2 runs (40 atoms, bands at 1 k-point): 15 s (20 k-points) and 17 s (16 k-points) on 4 vCPUs (AMD EPYC).", "HSE06 single point, 4 runs: from 58 s (40 atoms, 16 k-points) to 17 min (80 atoms, 6 k-points, cell with vacuum) on 16 vCPUs (AMD EPYC), summing to 43 min.", "Together these used 56 vCPU-hours.", "These runs were for 4 cuts of its faces together."]}}